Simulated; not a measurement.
{"formula": "Ni6Cu2Ga", "space_group": "P4_2/mnm", "property": "orbital make-up of the electronic states", "method": {"name": "r²SCAN, with Löwdin's projections of the states", "program": "our DFT code", "known_error": "In our tests on 61 crystals, our DFT code and VASP agreed within 0.05 eV on a centre and 1 point on a share nine times in ten, but another choice of orbitals often changes a share by 10 to 60% of itself, and typically moves a centre by 0.1 eV, or by 0.3 for an early metal's d and 0.7 for a metal's p."}, "notes": ["Our DFT code projects the states on free atoms' orbitals, made orthogonal by Löwdin's method, and our own script averages over energy, so counts and shares are approximate.", "A shell's centre is the mean energy of the middle 80% of its filled states, over all its element's atoms, and its marks are the means around their 10% and 90% points. Its count includes its share of the bonds, so a formally empty shell has one too.", "Energies are from the Fermi level, and states are counted down to −12 eV, or −17 for Ga 4s and Ga 4p. A shell may have gaps between its marks, so its centre is a mean and needn't be a level. Weight in a distant band can pull a mark far out, and the centre too.", "Densities of states are of both spins, and are converged to about 5%, except beside narrow peaks and in dips. Those at the Fermi level are averaged over about 0.1 eV, so beside a steep edge they take in its tail.", "The rest of the states lies in shells that aren't named, such as most elements' outer s, or in no orbital, as between the atoms. Most metals' empty p shells aren't projected on, so their neighbours' counts and shares take in part of that weight."], "caution": "The crystal's structure or ground state is in some doubt; see the notes after the results.", "structure": {"cell": {"a": 7.438, "c": 3.558}, "sites": [["Ni", "4f", 0.3358, 0.3358, 0], ["Ni", "8i", 0.0033, 0.3372, 0], ["Cu", "4g", 0.3275, 0.6725, 0], ["Ga", "2a", 0, 0, 0]], "relaxed_in": "r²SCAN", "starting_structure": "a calculated one from the Alexandria database"}, "values": {"filled_shells": {"Ni 3d": {"electrons_per_atom": 8.9, "centre_eV": -1.85, "lower_mark_eV": -3.9, "upper_mark_eV": -0.5}, "Cu 3d": {"electrons_per_atom": 9.7, "centre_eV": -3.17, "lower_mark_eV": -4.4, "upper_mark_eV": -1.4}, "Ga 4s": {"electrons_per_atom": 1.3, "centre_eV": -7.65, "lower_mark_eV": -9.9, "upper_mark_eV": -2.8}, "Ga 4p": {"electrons_per_atom": 2.7, "centre_eV": -4.36, "lower_mark_eV": -7.2, "upper_mark_eV": -1.6}}, "states_at_the_fermi_level_per_eV_per_atom": 0.86, "mean_states_per_eV_per_atom_in_ranges_from_the_fermi_level": {"−1.5 to 0 eV": 1.95, "−0.3 to 0 eV": 1.14, "0 to 0.3 eV": 0.69, "0 to 1.5 eV": 0.46}, "shares_at_the_fermi_level_percent": {"Ni 3d": 83, "Cu 3d": 5, "Ga 4p": 2, "Ga 4s": 1, "the rest": 8}, "states_at_the_fermi_level_per_eV_per_atom_of_its_element": {"Ni 3d": 1.08, "Cu 3d": 0.21, "Ga 4s": 0.081, "Ga 4p": 0.18}}, "ground_state": {"method": "r²SCAN", "program": "our DFT code", "energy_above_hull_meV_per_atom": 58, "magnetic_order": "ferromagnetic", "kind_of_order_is_decided_in_this_method": false}, "notes_on_the_results": {"notes": ["Within 1.5 eV of the Fermi level the density of states, per eV and atom and averaged over about 0.1 eV, is highest (2.65) at −0.65 eV. Within 1.5 eV of the Fermi level it is lowest (0.30) at +1.00 eV.", "The remaining notes are on the crystal's structure and ground state.", "The magnetic order is undecided, since the lowest states are too close to rank with confidence. DFT often gives a metal weak moments that the real one lacks, so this one's may not be real."]}, "run_times": {"this_property": ["Our DFT code, r²SCAN single point with density of states (18 atoms, 250 k-points, 1,458-point k-mesh for the density of states, spin-polarised): 3.2 min on 16 vCPUs (Intel Xeon)."]}}